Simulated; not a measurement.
{"material": "amorphous Si₉₂H₈ at 2.207 g/cm³", "nominal_atomic_percent": {"H": 8.0, "Si": 92.0}, "how_its_cells_were_made": "Learned potentials (NEPs) cooled 6 melts of about 105 atoms (starting temperature 2200 to 2500 K) at 5.3 to 340 K/ps, at the stated density. Of several coolings of each, the amorphous one of lowest energy was annealed by the learned potential PET-MAD. The amorphous ones were 5 from NEP89 and 1 from the NEP fitted to PBEsol. VASP, in r²SCAN+rVV10 without spin, then relaxed each glass's atoms at 0 K. Springs hindered gas molecules from forming while it was hot. The density is an input. So fast a quench leaves far more dangling bonds than a real film has, and the composition may really crystallise or unmix.", "cell": "Number 4 of 6. One cell's values scatter about the glass's.", "atoms_in_the_cell": {"H": 10, "Si": 100}, "structure": {"method": "A learned potential's quench, last relaxed in r²SCAN+rVV10 by our DFT code.", "cubic_cell_side_angstrom": 12.848, "positions_angstrom": {"H": [[0.37, 6.36, 12.69], [2.62, 7.26, 11.83], [3.86, 9.2, 6.82], [2.84, 8.76, 2.64], [3.59, 6.43, 6.36], [5.23, 7.58, 6.1], [2.61, 7.8, 4.99], [3.55, 9.5, 4.86], [4.9, 4.35, 1.73], [12.57, 7.12, 10.12]], "Si": [[1.57, 3.6, 1.13], [2.51, 4.65, 2.99], [6.43, 2.91, 4.13], [1.7, 12.44, 1.17], [6.71, 10.72, 4.9], [1.66, 6.34, 8.82], [4.29, 12.15, 11.17], [12.11, 10.56, 5.44], [4.58, 3.55, 7.34], [11.98, 1.14, 12.44], [0.49, 7.73, 7.27], [4.12, 10.28, 7.82], [11.28, 11.73, 12.75], [12.07, 10.09, 9.51], [2.12, 11.82, 10.24], [9.24, 6.1, 12.32], [0.92, 0.69, 7.16], [11.91, 5.49, 2.86], [4.37, 8.95, 9.79], [6.67, 2.32, 11.27], [0.42, 10.06, 7.48], [8.86, 1.07, 1.36], [0.32, 4.32, 8.7], [3.54, 2.76, 0.08], [9.48, 9.38, 6.9], [6.25, 5.32, 3.92], [8.64, 1.24, 11.85], [10.97, 7.59, 7.59], [10.21, 2.56, 4.1], [0.38, 0.59, 10.56], [10.58, 4.34, 0.24], [3.7, 2.4, 9.12], [7.0, 4.34, 10.18], [12.28, 1.5, 3.69], [3.7, 5.76, 7.69], [6.33, 10.92, 7.31], [2.04, 11.82, 3.38], [3.65, 0.59, 3.83], [5.64, 10.2, 11.43], [6.85, 3.92, 7.85], [2.93, 2.72, 4.15], [10.83, 3.83, 5.97], [12.42, 8.75, 3.97], [10.61, 8.07, 12.41], [5.38, 6.92, 0.48], [11.22, 12.28, 9.61], [1.31, 2.15, 9.03], [8.14, 5.7, 2.64], [10.74, 7.17, 3.99], [9.98, 4.19, 2.51], [7.83, 9.41, 8.52], [0.47, 10.59, 0.22], [5.17, 0.09, 2.13], [11.37, 0.3, 7.46], [7.93, 10.44, 10.65], [9.52, 10.09, 12.32], [8.82, 7.97, 2.96], [2.15, 11.6, 7.9], [7.61, 7.09, 8.81], [5.19, 5.77, 11.13], [8.42, 12.25, 4.62], [9.04, 5.59, 10.06], [8.27, 9.71, 1.42], [3.32, 9.91, 3.46], [12.04, 9.11, 1.59], [6.47, 7.04, 5.48], [3.96, 3.8, 10.95], [1.08, 9.86, 10.94], [2.36, 7.94, 10.53], [12.61, 12.06, 3.8], [7.2, 5.46, 0.53], [6.01, 9.28, 0.8], [3.72, 0.4, 0.3], [10.12, 11.53, 6.14], [11.29, 7.9, 10.02], [5.42, 10.65, 2.75], [10.48, 2.67, 11.51], [4.69, 2.09, 5.46], [0.8, 5.34, 4.41], [8.23, 1.71, 5.02], [12.73, 5.19, 0.65], [7.81, 5.85, 6.88], [5.39, 0.9, 9.87], [8.81, 12.52, 10.11], [10.03, 6.02, 6.07], [0.38, 1.58, 1.52], [10.28, 2.43, 7.75], [7.98, 8.76, 5.02], [7.12, 0.11, 8.43], [5.9, 3.28, 0.42], [11.11, 11.2, 2.16], [1.03, 2.11, 5.32], [0.25, 4.06, 6.29], [8.04, 1.97, 7.34], [6.72, 1.84, 2.05], [1.17, 7.49, 5.07], [10.84, 3.91, 9.5], [8.88, 11.81, 2.4], [5.27, 6.91, 9.11], [4.53, 5.68, 2.36]]}}, "density": {"method": "It's an input.", "g_per_cm3": 2.21}, "pressure": {"method": "The static pressure at that density, in r²SCAN+rVV10 by our DFT code.", "known_error": "It was within 1.5 GPa of VASP's in 19 films. It depends on the quench, and isn't a prediction of a deposited film's stress.", "gpa": -0.1}, "thermal_conductivity": {"method": "Calculated by the harmonic theory of Allen and Feldman, in r²SCAN+rVV10 without spin, by our plane-wave PAW DFT code. That relaxed the cell's atoms again at its volume, to 0.003 eV/Å, and found its force constants by perturbation theory, at 500 eV and the k-point (¼, ¼, ¼). They were interpolated to 4×4×4 wavevectors, with the long-ranged forces of the Born charges. A mode's diffusivity sums its couplings to the others by the heat flux, and we gave that sum's delta function a Gaussian's standard deviation of 1.1 meV, which is four spacings of the lower half of the modes. The modes have Bose–Einstein statistics, and the structure is frozen at every temperature. Anharmonicity, the long free paths of sound waves, any electrons' heat and a film's interfaces are left out.", "known_error": "It failed its check, and can read far too low. For 17 films of silicon nitride, silicon and carbon at room temperature, it gave a median 0.7 of the measured value, and 0.4 to 1.0 for eight in ten. It told them apart no better than one constant does. Hydrogenated silicon came out at a third of the measured value, and a bulk diamond-like carbon at under a tenth. Three carbon films read 0.8 to 1.5 at room temperature, and 0.4 to 0.9 at 100 K.", "cautions": ["Some of these results are doubtful; see the notes after them."], "at_300_k_w_per_m_k": 0.692, "along_x_y_and_z_at_300_k_w_per_m_k": [0.681, 0.724, 0.671], "by_temperature_w_per_m_k": {"100 K": 0.423, "150 K": 0.551, "200 K": 0.623, "250 K": 0.666, "300 K": 0.692, "400 K": 0.721, "500 K": 0.736, "600 K": 0.744}, "notes_on_the_results": {"cautions": ["In this cell, halving or doubling the Gaussian changes the value at 300 K by 10%.", "In this cell, halving or doubling the Gaussian changes the value at 100 K by 16%."]}}, "dielectric_response": {"method": "Perturbation theory in r²SCAN+rVV10 by our DFT code, on a shifted 2×2×2 mesh, with the ions' part from the harmonic modes at Γ. One soft mode can dominate that part in a cell.", "known_error": "These weren't checked against measurements, and defect levels in a quenched cell's gap can inflate them. In 16 cells the electronic constant was a median 7% above that of a method in VASP, and the static one 11%.", "electronic_dielectric_constant": 16.8, "static_dielectric_constant": 17.7, "mean_born_charges_e": {"H": -0.66, "Si": 0.07}}, "run_times": ["r²SCAN+rVV10 relaxation, perturbation theory with a field and Allen–Feldman sums in our DFT code (110 atoms): 1,975 s on 16 vCPUs (AMD EPYC)."]}